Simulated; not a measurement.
{"formula": "Y3Ru2Pd", "space_group": "P4/mmm", "property": "optical response and colour of a metal", "method": {"name": "r²SCAN", "program": "dft", "known_error": "In our tests on 21 metals, its reflectance near 633 nm missed the measured one by 4 percentage points in the median, but by 19 to 28 in copper, TiN and AuAl₂, and in an earlier test by 38 in VN."}, "notes": ["The spectrum is that of independent particles, without local fields or spin–orbit coupling. The free electrons' damping isn't calculated, but taken as 0.1 eV. The transitions between bands are smeared by 0.1 eV, and their lifetimes, which would smooth peaks and dips, are left out.", "A reflectance is a flat surface's at normal incidence, and the colour is that of its mirror reflection in daylight. They and ε are means over polarisations. The film is free-standing and has that mean ε, and the sunlight is AM1.5G. The sphere is far smaller than the wavelength, and a value for a range is a mean over photon energy.", "The lowest plasmon is taken as the first energy at which ε₁ rises through zero with an ε₂ under 2, or under 5 if that zero is sharp. The strongest peak of energy loss can lie far higher. Over 8 eV ε₁ often grazes zero, so the plasmon can be many eV wide, and another zero could have counted. Its energy hasn't been tested against measurement."], "values": {"unscreened_plasma_energy_of_free_electrons_eV": 4.62, "least_unscreened_plasma_energy_over_polarisations_eV": 4.28, "polarisation_of_plasmon_and_onset": "along c", "lowest_plasmon_eV": 11.41, "interband_onset_eV": null, "reflectance_percent": {"450 nm": 45, "550 nm": 43, "633 nm": 53, "650 nm": 54}, "permittivity_at_633_nm": {"ε1": -3.5, "ε2": 13}, "interband_ε2": {"0.5 eV": 63, "0.75 eV": 38, "1 eV": 32, "1.25 eV": 26, "1.5 eV": 20, "2 eV": 12, "3 eV": 10, "5 eV": 9.0}, "plasmonic_quality_−ε1/ε2_at_633_nm": 0.27, "colour_CIELAB": {"L*": 73, "a*": 7, "b*": 1, "C*": 7}, "sunlight_absorbed_by_an_opaque_piece_percent": 41, "daylight_through_a_10_nm_film_percent": 36, "width_of_hyperbolic_range_eV": 0.0, "absorption_of_a_small_sphere_in_water_um2_per_um3": {"400 to 700 nm": 20, "700 to 1350 nm": 5.8}, "mean_interband_ε2_from_800_to_2500_nm": 33}, "structure": {"cell": {"a": 3.438, "c": 10.208}, "sites": [["Y", "1a", 0, 0, 0], ["Y", "2g", 0, 0, 0.3252], ["Ru", "2h", 0.5, 0.5, 0.1692], ["Pd", "1d", 0.5, 0.5, 0.5]], "relaxed_in": "r²SCAN", "starting_structure": "a calculated one from the Open Quantum Materials Database"}, "ground_state": {"method": "r²SCAN", "program": "dft", "energy_above_hull_meV_per_atom": 2, "magnetic_order": "none"}, "notes_on_the_results": {"notes": ["The free electrons' plasma energy is 4.62 eV (4.3 across c and 5.2 along c). The plasmon is given for light polarised along c, where the crystal conducts best. That polarisation's ε₁ first rises through zero at 2.21 eV, but with an ε₂ of 6.4 that is too damped to count as a plasmon. The lowest zero that is sharp, or has little loss, is the plasmon at 11.41 eV.", "Up to 8 eV, the mean ε₂ of the transitions between bands has local peaks of 14 at 4.2 eV and 8.4 at 6.2 eV. For light polarised along c, the ε₂ of the transitions between bands is already over 1 at 0.3 eV, the lowest energy that is looked at, so no onset is given. A clear window, in which it stays under 1 just above the plasmon, is looked for only where the plasmon lies under 5 eV.", "Between 0.5 and 5 eV, a small sphere of it in water absorbs with its most prominent peak at 2.14 eV, where its cross-section for each volume is 21 μm² per μm³ and ε is −1.4 + 6.7i. By 5 eV that cross-section has risen further, to 58. The sphere's plasmon needs ε₁ near −3.5 and a small ε₂.", "From 2.21 eV to 2.75 eV, ε₁ is negative for one polarisation and positive for another, and that is the widest of several such stretches. But to count as hyperbolic it has to be larger in size than ε₂ in both, and no such range is 0.05 eV wide. Within that stretch it comes nearest at 2.22 eV, where ε is −0.71 + 14i across c and 0.36 + 6.4i along c."]}, "run_times": {"this_property": ["r²SCAN single point with independent-particle optics (6 atoms, 486 k-points, 66 empty bands): 8.7 min on 4 vCPUs (AMD EPYC)."]}}